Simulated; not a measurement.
{"formula": "LaNi2Ga3", "space_group": "Cmcm", "property": "electric field gradients and quadrupole couplings", "method": {"name": "r²SCAN", "program": "our DFT code", "known_error": "In our tests on 74 crystals, 83 quadrupole couplings of various elements lay typically 10% from the measured ones, and within 25% four times in five, though small ones can be far off."}, "notes": ["The gradients are for atoms at rest. Vzz is the tensor's principal value of largest size. A coupling is the size of eQVzz/h, for the isotope's tabulated quadrupole moment Q (Stone, IAEA, INDC(NDS)-0833, 2021). A site's number counts its element's sites in the structure's order.", "The gradient at Ni is less sure than the known error says. In our repeats of gradients over 0.3 × 10²¹ V/m² that passed our other checks, our DFT code's and VASP's sizes differed by over a quarter at 17 of 48 sites of Ni and 12 of 44 of Ir, against 4% of all others."], "caution": "Some of these results are doubtful; see the notes after them.", "structure": {"cell": {"a": 10.028, "b": 7.786, "c": 5.113}, "sites": [["La", "4c", 0, 0.158, 0.25], ["Ni", "8e", 0.2972, 0, 0], ["Ga", "4c", 0, 0.564, 0.25], ["Ga", "8g", 0.1929, 0.7801, 0.25]], "relaxed_in": "r²SCAN", "starting_structure": "a calculated one from the Alexandria database"}, "values": {"sites": {"La": {"Vzz_1e21_V_per_m2": -12.5, "asymmetry": 0.42, "isotope": "139La", "quadrupole_coupling_size_MHz": 62.2, "highest_NQR_line_MHz": 13.1}, "Ni": {"Vzz_1e21_V_per_m2": -1.69, "asymmetry": 0.38, "isotope": "61Ni", "quadrupole_coupling_size_MHz": 6.62, "highest_NQR_line_MHz": 3.39}, "Ga1": {"Vzz_1e21_V_per_m2": -6.47, "asymmetry": 0.5, "Vzz_axis": "along a", "isotope": "69Ga", "quadrupole_coupling_size_MHz": 26.7, "highest_NQR_line_MHz": 13.9}, "Ga2": {"Vzz_1e21_V_per_m2": -7.23, "asymmetry": 0.42, "Vzz_axis": "at 36° to its shortest bond (to Ni)", "isotope": "69Ga", "quadrupole_coupling_size_MHz": 29.9, "highest_NQR_line_MHz": 15.4}}}, "ground_state": {"method": "r²SCAN", "program": "our DFT code", "energy_above_hull_meV_per_atom": 0, "magnetic_order": "none"}, "notes_on_the_results": {"notes": ["By Löwdin's projections, Ga1's p orbital along the axis of Vzz holds 0.88 electrons, and the two across it 0.76 each on average; Ga2's p orbital along the axis of Vzz holds 0.90 electrons, and the two across it 0.75 each on average. These counts move charge from anions to cations, so they compare only between sites with like neighbours, and to about 0.03 electron. In our tests an imbalance of under 0.2 electron followed the gradient poorly.", "At La and Ni, a coarser mesh of k-points may change the gradient by up to a quarter, or by 0.04 × 10²¹ V/m² where it is small.", "The remaining notes are on the crystal's structure and ground state.", "Learned potentials relaxed some other structures of this formula and put them higher, and DFT didn't calculate them, so one may still be lower."]}, "run_times": {"this_property": ["Our DFT code, r²SCAN single point with electric field gradients, 2 runs (12 atoms): 13 s (480 k-points) and 20 s (896 k-points) on 16 vCPUs (AMD EPYC).", "Our DFT code, r²SCAN single point (12 atoms, 480 k-points): 17 s on 16 vCPUs (AMD EPYC).", "Together these used 13 vCPU-minutes."]}}